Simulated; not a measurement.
{"formula": "Nb2Ir9Cu", "space_group": "P4/mmm", "property": "Mössbauer parameters", "of": {"nucleus": "193Ir"}, "method": {"name": "r²SCAN", "program": "dft", "known_error": "These runs use's own PAW data, which differ from the ground state's."}, "notes": ["Spin–orbit coupling is left out, which can move the gradients at and beside Ir. In our tests it moved some heavy elements' by next to nothing, and Bi's in Bi₂Se₃ by over half.", "Where the asymmetry is near 1, the signs and Vzz's axis say little."], "caution": "Some of these results are doubtful; see the notes after them.", "values": {"sites": {"Ir1": {"isomer_shift_mm_per_s": 0.05, "quadrupole_splitting_mm_per_s": -0.91, "Vzz_1e21_V_per_m2": -5.88, "asymmetry": 0, "Vzz_axis": "along c"}, "Ir2": {"isomer_shift_mm_per_s": 0.57, "quadrupole_splitting_mm_per_s": -0.32, "Vzz_1e21_V_per_m2": -2.07, "asymmetry": 0.26, "Vzz_axis": "at right angles to c"}, "Ir3": {"isomer_shift_mm_per_s": 0.69, "quadrupole_splitting_mm_per_s": -0.69, "Vzz_1e21_V_per_m2": -4.46, "asymmetry": 0, "Vzz_axis": "along c"}, "Ir4": {"isomer_shift_mm_per_s": 0.41, "quadrupole_splitting_mm_per_s": -0.77, "Vzz_1e21_V_per_m2": -4.39, "asymmetry": 0.94, "Vzz_axis": "at right angles to c"}}, "mean_isomer_shift_mm_per_s": 0.47}, "structure": {"cell": {"a": 3.878, "c": 11.563}, "sites": [["Nb", "2g", 0, 0, 0.3264], ["Ir", "1c", 0.5, 0.5, 0], ["Ir", "2e", 0, 0.5, 0.5], ["Ir", "2h", 0.5, 0.5, 0.3327], ["Ir", "4i", 0, 0.5, 0.1648], ["Cu", "1a", 0, 0, 0]], "relaxed_in": "r²SCAN", "starting_structure": "a calculated one from the Alexandria database"}, "ground_state": {"method": "r²SCAN", "program": "dft", "energy_above_hull_meV_per_atom": 61, "magnetic_order": "none"}, "notes_on_the_results": {"notes": ["The parameters are for atoms at rest. Velocities are for the γ ray of 73 keV. The splitting has the sign of eQVzz, for the ground level's tabulated quadrupole moment Q of +751 mb (Stone, IAEA, INDC(NDS)-0833, 2021). A site's number counts its element's sites in the structure's order.", "At Ir1, a coarser mesh of k-points changes the quadrupole splitting by 0.07 mm/s.", "At Ir2, a coarser mesh of k-points changes the quadrupole splitting by 0.03 mm/s.", "At Ir4, a coarser mesh of k-points changes the quadrupole splitting by 0.05 mm/s.", "By Löwdin's projections in the DFT code, Ir1's d orbitals hold 7.96 electrons, and dxy + dx²−y² − (dxz + dyz)/2 − dz² is +0.06, with z along the axis of Vzz; Ir3's d orbitals hold 7.89 electrons, and dxy + dx²−y² − (dxz + dyz)/2 − dz² is +0.04, with z along the axis of Vzz; Ir4's d orbitals hold 7.92 electrons, and dxy + dx²−y² − (dxz + dyz)/2 − dz² is +0.06, with z along the axis of Vzz. These counts move charge from anions to cations, so they compare only between sites with like neighbours, and to about 0.03 electron. A positive imbalance makes Vzz more positive, but uneven p orbitals, which aren't counted, often outweigh it.", "The isomer shift is against Ir metal, from the density at the nucleus by a straight line that is fitted to the measured shifts of 7 sites. So few sites make the known error itself unsure, and five of them are complex ions, which we calculated in salts of our own choice."]}, "run_times": {"this_property": ["r²SCAN single point with electric field gradients (12 atoms, 1,024 k-points): 48 s on 4 vCPUs (Intel Xeon).", "r²SCAN single point with electric field gradients on a coarser k-mesh as a check (12 atoms, 486 k-points): 23 s on 4 vCPUs (Intel Xeon).", "r²SCAN single point (12 atoms, 486 k-points): 57 s on 4 vCPUs (Intel Xeon).", "Together these used 8.5 vCPU-minutes."]}}